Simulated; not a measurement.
{"formula": "LiMoO2(PO4)", "space_group": "Pbcn", "property": "relaxed structure and formation energy", "method": {"name": "r²SCAN", "program": "dft", "known_error": "On oxides and halides in our tests, it missed measured formation enthalpies by 0.07 eV per atom and volumes by 1% on average. Its competing phases and elements may have used any of our builds. Put on one zero, their energies agreed within 0.13 meV per atom in nine of ten, but about one magnetic run in fifty ended in another state."}, "notes": ["The hull is built from a list of measured and predicted phases of these elements, in the same method. Most of those were relaxed by a learned potential and then loosely by DFT, which in a few left the potential's cell as it was.", "In our tests the cohesive energies of 22 transition metals missed by 0.4 eV per atom on average, and a compound carries its elements' errors in proportion.", "A label such as O1 counts that element's sites, in the structure's order.", "The formation energy is relative to bcc Li, bcc Mo, black P (measured enthalpies usually start from red P or else from white P, which lies higher) and O₂ molecules.", "The gap in r²SCAN is typically 20 to 30% too narrow, by our tests."], "values": {"formation_energy_eV_per_atom": -2.295, "energy_above_hull_meV_per_atom": 0, "cohesive_energy_eV_per_atom": 5.37, "band_gap_eV": 2.83, "gap_is_direct": true, "least_direct_gap_eV": 2.83, "density_g_per_cm3": 3.18, "volume_Å3_per_atom": 13.33, "magnetic_order": "none", "dimensions_of_bonding": 3, "is_polar": false, "nearest_neighbours_Å": {"P–O": 1.5, "Mo–O": 1.7, "Li–O": 1.9}, "neighbours": {"Li": "4 O at 1.90 to 1.97 Å [LiO₄, with angles of 86 to 121°]", "Mo": "6 O (2 at 1.70 to 1.71 and 4 at 1.92 to 2.21 Å, the nearest two 102° apart) [MoO₆ octahedron, uneven bonds, angles 76 to 102°]", "P": "4 O at 1.50 to 1.56 Å", "O1 and O4": "1 P at 1.50 to 1.55 Å and 1 Mo at 1.92 to 2.11 Å (P–O–Mo 166 to 170°)", "O2 and O3": "1 Mo at 1.70 to 1.71 Å and 1 Li at 1.90 to 1.92 Å", "O5 and O6": "1 P at 1.52 to 1.56 Å, 1 Li at 1.96 to 1.97 Å and 1 Mo at 2.06 to 2.21 Å"}, "shortest_distances_of_other_pairs_Å": {"Li–Mo": 3.07}, "lowest_mixture_of_other_formulas": [{"formula": "LiPO3", "space_group": "P2/c", "share_of_atoms": 0.556, "formation_energy_eV_per_atom": -2.458}, {"formula": "MoO3", "space_group": "P2_1/c", "share_of_atoms": 0.444, "formation_energy_eV_per_atom": -2.069, "structure_is_from": "the Materials Project"}], "energy_above_that_mixture_meV_per_atom": -10}, "measured": ["Measured at an unlisted temperature: a = 12.114 Å, b = 8.925 Å and c = 8.739 Å (Liu et al., Dalton Transactions, 2019; COD 7701361). The relaxed volume is 1.6% larger. In the measured cell, the relaxed fractional coordinates put every atom within 0.17 Å of its measured place.", "Measured: volume 13.12 Å³/atom (293 K, diffraction)."], "structure": {"cell": {"a": 12.244, "b": 8.873, "c": 8.836}, "sites": [["Li", "8d", 0.1697, 0.1182, 0.1682], ["Mo", "8d", 0.1215, 0.2489, 0.5302], ["P", "8d", 0.1429, 0.3679, 0.9046], ["O", "8d", 0.0238, 0.3103, 0.9166], ["O", "8d", 0.1007, 0.1956, 0.3475], ["O", "8d", 0.1201, 0.0795, 0.622], ["O", "8d", 0.1507, 0.4737, 0.4645], ["O", "8d", 0.18, 0.357, 0.7405], ["O", "8d", 0.2111, 0.2587, 0.0052]], "relaxed_in": "r²SCAN", "before_relaxation": {"source": "a measured one from the Crystallography Open Database", "space_group": "Pbcn", "cell": {"a": 12.114, "b": 8.925, "c": 8.739}, "sites": [["Li", "8d", 0.1682, 0.1159, 0.1599], ["Mo", "8d", 0.1198, 0.2495, 0.5302], ["P", "8d", 0.1449, 0.3754, 0.9044], ["O", "8d", 0.0235, 0.3282, 0.9209], ["O", "8d", 0.0973, 0.1928, 0.348], ["O", "8d", 0.1106, 0.0842, 0.626], ["O", "8d", 0.1617, 0.4669, 0.457], ["O", "8d", 0.1808, 0.3567, 0.7389], ["O", "8d", 0.2114, 0.267, 0.0084]]}}, "notes_on_the_results": {"notes": ["DFT reaches this structure both by itself and after a learned potential has taken the relaxation's first steps. No distortion of lower symmetry was looked for, except any that an order of spins or orbitals brings, so the crystal may be unstable against one.", "Through its 4 O, Li shares an edge with 1 Mo, and corners with 2 Mo and 2 P. Through its 6 O, Mo shares an edge with 1 Li, and corners with 2 Li and 4 P. Through its 4 O, P shares corners with 2 Li and 4 Mo.", "The MoO₃ in the mixture lies 28 meV per atom below a measured form, which is in space group Pnma (COD 9014987).", "Another structure of this formula, a measured one (COD 7701360) in space group P2_1/c, lies 2 meV per atom below the crystal, which counts as a tie, and its volume is about 7% smaller.", "The relaxed crystal is itself among the listed phases, and the Materials Project or the COD lists a sample in its space group.", "No moments survive from a start with parallel spins.", "The band gap is direct, at Γ."]}, "run_times": {"relaxation_and_ground_state": ["The learned potential PET-MAD, first guess at the structure, which DFT may not use (72 atoms): 22 s on 4 vCPUs (AMD EPYC).", "r²SCAN single point, 3 runs (72 atoms): from 35 s to 49 s (both of those: 18 k-points, spin-polarised) on 16 vCPUs (Intel Xeon), summing to 2.0 min.", "r²SCAN relaxation, 2 runs (72 atoms, 7 steps): 37 s (8 k-points) and 45 s (18 k-points) on 16 vCPUs (Intel Xeon).", "r²SCAN single point with band energies, 2 runs (72 atoms, 18 k-points): 19 s (bands at 4 k-points) and 49 s (bands at 47 k-points) on 16 vCPUs (Intel Xeon).", "Together these used 73 vCPU-minutes."]}}